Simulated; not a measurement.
{"step": "SiBrN(CH3)2* → N(CH3)2* + SiBr*", "face": "TaSi₂(10-12)", "about": "Part of a network of reactions for the thermal atomic layer deposition of TaSi2 on itself. The slab was cut from the crystal at rev-vdW-DF2's lattice (a = 4.800, c = 6.586 Å), and is 7.6 Å thick, with its lowest 52% of atoms held and Si outermost. In rev-vdW-DF2 it had the lowest surface energy of 24 endings of 6 low-index faces that aren't polar, each in its smallest cell, at chemical potentials midway between those of the film's equilibria with its two neighbouring solids. In rev-vdW-DF2's tests of this slab with Cl, CO and an adatom, a finer k-mesh than the energies' moved an energy of adsorption by up to 0.009 eV (0.6%), a wider cell (where the site was the same) by 0.01 eV (0.7%), and more held layers by 0.06 eV (3.8%), where the percentages are of those energies' mean size.", "method": "Plane-wave PAW DFT in our DFT code. rev-vdW-DF2 made the structures and vibrations, from starts that learned potentials proposed, and r²SCAN+rVV10, optB88-vdW and RPBE are single points on those structures. optB88-vdW is close kin to rev-vdW-DF2, so their agreement shows little, and RPBE has no dispersion, so it binds large fragments too weakly. A star marks what is adsorbed. Each fragment is alone in its cell on a clean face, where a film that grows is crowded and rough. Energies are electronic, with no zero-point energy unless they say so. The slab is Ta27Si60, with its lowest 45 atoms held, in a cell of 1.53 nm² by 25 Å, with a dipole correction. Its k-mesh is 2×2 shifted for structures and 3×3 shifted for energies, which are extrapolated from a Gaussian smearing of 0.2 eV. Each energy had a search for lower electronic states. rev-vdW-DF2's also tested for a magnet, and the other methods have spin only where it found one. Wavenumbers are with the slab held still, so by the reduced mass the stretch of a bond to one of its atoms is too low, by up to about half where that atom is much the lighter. Reactants and products are each at their lowest found, and apart, from runs that aren't among those timed here. Atoms count as bonded within 1.22 times the sum of their covalent radii plus 0.1 Å, and hollows of different stacking aren't told apart.", "search": "The learned potential PET-MAD began 18 scans and 40 guesses with the bonds half made, and refined the lowest, which it also tried at 24 other places. Another learned potential climbed from 32 copies of the lowest tops. DFT tried 3 of the lowest paths, and a lower one may exist. Moves between sites and conformers are taken to be faster than the step. One calculator jumped between all these structures, which is the likely cause of any warning on its trajectory's energy.", "known_errors": ["Against 15 barriers of small molecules on Ru, Rh, Ir and NiAl, derived from measurements (three are those of functionals that match molecular beams, one of them RPBE), the mean absolute error was 0.41 eV (46% of the mean size) in rev-vdW-DF2, 0.50 (55%) in r²SCAN+rVV10, 0.35 (39%) in optB88-vdW and 0.16 (18%) in RPBE. On average rev-vdW-DF2 put the 7 from the gas 0.56 eV (77%) too low, the 5 splittings on the surface 0.29 eV (31%) too low and the 3 recombinations 0.28 eV (22%) too high. In rev-vdW-DF2, 29 differences between them of over 0.2 eV (0.87 on average) were 58% off, and 86% had the right sign. So rev-vdW-DF2 missed our pass mark (0.2 eV and 25%, with differences under 50% off and 85% right in sign). RPBE met it. Trends between faces are barely tested. No measured case had a halogen, a precursor or a large ligand, or was on Mo or a silicide.", "A random 162 steps were searched again on PET-MAD alone, about three times as hard and from another seed. In rev-vdW-DF2 its top was over 0.1 eV lower (about 14% of a typical barrier) in 24, and that much higher in 11. Only 10 of the lower ones were converged saddles that lead to the products, and those were at most 0.5 eV lower.", "As a test of the program alone, VASP made r²SCAN+rVV10 single points on the same structures for 1099 steps of smaller fragments without spin. Its barriers differed from our DFT code's by a mean 0.004 eV (0.6% of their mean size), and by at most 0.03."], "outcome": "The top is a saddle that was converged on DFT's forces, with a negative curvature along its mode. DFT relaxations from its two sides gave the structures before and after it. Those could stop at 0.05 eV/Å, so either may be a shelf and no true minimum.", "top_above_the_reactants_eV": {"rev-vdW-DF2": 0.43, "r²SCAN+rVV10": 0.47, "optB88-vdW": 0.42, "RPBE": 0.3, "range": "0.17 eV, 42% of their mean size (0.05 eV without RPBE)"}, "reaction_energy_eV": {"rev-vdW-DF2": -0.21, "r²SCAN+rVV10": -0.27, "optB88-vdW": -0.21, "RPBE": -0.26, "range": "0.06 eV, 25% of their mean size (0.06 eV without RPBE)", "signs": "agree"}, "rates": {"about": "By transition-state theory, at kT/h over the highest in free energy of the top and the two sides, with no tunnelling, diffusion or count of equivalent paths. Where two fragments meet, a constant is per site, and is to be multiplied by both coverages. The adsorbate's atoms vibrate harmonically on a rigid slab, with imaginary modes and those under 50 cm⁻¹ raised to that, which understates the entropy of what is loosely bound.", "°C": [200, 300, 400], "forward": {"rev-vdW-DF2_zero_point_change_to_the_top_eV": -0.04, "rev-vdW-DF2_prefactor_over_the_top_at_300_°C_per_s": "8.8e+12", "log10_rate_constant_per_s": {"rev-vdW-DF2": [8.7, 9.5, 10.0], "r²SCAN+rVV10": [8.3, 9.1, 9.7], "optB88-vdW": [8.9, 9.6, 10.2], "RPBE": [10.2, 10.7, 11.0], "range": [1.9, 1.6, 1.3], "range_without_RPBE": [0.6, 0.5, 0.5]}}, "backward": {"rev-vdW-DF2_zero_point_change_to_the_top_eV": -0.03, "rev-vdW-DF2_prefactor_over_the_top_at_300_°C_per_s": "9.9e+12", "log10_rate_constant_per_s": {"rev-vdW-DF2": [6.4, 7.6, 8.4], "r²SCAN+rVV10": [5.4, 6.8, 7.7], "optB88-vdW": [6.7, 7.8, 8.6], "RPBE": [7.4, 8.4, 9.1], "range": [2.0, 1.6, 1.4], "range_without_RPBE": [1.3, 1.0, 0.9]}}}, "in_rev-vdW-DF2": {"apart": {"SiBrN(CH3)2*": "N to 1 Si; Si to 1 Si and 2 Ta", "N(CH3)2*": "N to 1 Si and 1 Ta", "SiBr*": "Si to 2 Si and 2 Ta"}, "along_the_path": {"before": {"eV_against_the_top_on_the_structures_mesh": -0.12, "parting_N5–Si10_Å": 1.98, "bonded": "N to 1 Si; Si to 2 Si and 2 Ta"}, "top": {"eV_against_the_top_on_the_structures_mesh": 0.0, "parting_N5–Si10_Å": 2.5, "bonded": "N to 1 Si; Si to 3 Si and 2 Ta"}, "after": {"eV_against_the_top_on_the_structures_mesh": -0.11, "parting_N5–Si10_Å": 3.23, "bonded": "N to 1 Si; Si to 2 Si and 2 Ta"}}, "at_the_top": {"bonds_to_the_slab_Å": {"N5–Si(s)": [1.82], "Si10–Ta(s)": [2.57, 2.64], "Si10–Si(s)": [2.69, 2.73, 2.9]}, "own_bonds_Å": {"C1–N5": 1.46, "N5–C6": 1.47, "Si10–Br11": 2.27}, "bader_charge_e": -0.83, "bader_charges_e": {"C1": 0.32, "N5": -1.37, "C6": 0.3, "Si10": 0.46, "Br11": -0.63}, "work_function_eV": {"clean": 4.94, "with_it": 4.63}, "d_band_centre_of_the_bonded_atoms_when_clean_eV": 0.62, "largest_move_of_a_slab_atom_Å": 0.09, "wavenumbers_cm-1": "100i 37 64 89 99 137 157 218 234 258 291 294 335 435 520 900 1022 1064 1116 1125 1214 1378 1402 1412 1426 1431 1444 2888 2892 2957 2969 2986 3006", "structure_Å": "C1 0.00 0.00 2.22; H2 0.41 -0.12 3.23; H3 -1.07 0.28 2.30; H4 0.06 -0.97 1.70; N5 0.76 1.02 1.50; C6 0.72 2.30 2.21; H7 1.07 2.17 3.24; H8 1.36 3.04 1.70; H9 -0.32 2.70 2.23; Si10 3.18 0.69 0.93; Br11 3.70 0.81 3.13; Si(s) 0.83 1.09 -0.32; Ta(s) 3.18 2.16 -1.19; Ta(s) 4.58 -0.76 -0.78; Si(s) 5.58 1.63 0.05; Si(s) 2.25 -1.87 -0.07"}}, "run_times": ["a search for a fragment's poses with the learned potential PET-MAD (98 atoms): 263 s on 16 vCPUs (AMD EPYC).", "a search for a step's saddles with the learned potential PET-MAD (98 atoms): 561 s on 16 vCPUs (Intel Xeon).", "rev-vdW-DF2 search for a saddle and its ends in our DFT code, with the learned potential PET-MAD choosing the steps, 2 runs (98 atoms): 440 to 673 s each on 16 vCPUs (AMD EPYC).", "rev-vdW-DF2 relaxation of a slab in our DFT code (87 atoms): 36 s on 16 vCPUs (AMD EPYC).", "rev-vdW-DF2 single point on a slab in our DFT code, with a search for lower electronic states, 3 runs (87 to 98 atoms): 24 to 516 s each on 16 vCPUs (AMD EPYC).", "r²SCAN+rVV10 single point on a slab in our DFT code, with a search for lower electronic states, 2 runs (87 to 98 atoms): 135 to 272 s each on 16 vCPUs (AMD EPYC).", "optB88-vdW single point on a slab in our DFT code, with a search for lower electronic states, 2 runs (87 to 98 atoms): 43 to 179 s each on 16 vCPUs (AMD EPYC, Intel Xeon).", "RPBE single point on a slab in our DFT code, with a search for lower electronic states, 2 runs (87 to 98 atoms): 48 to 92 s each on 16 vCPUs (AMD EPYC).", "searches for saddles and their ends with a learned potential, and not DFT (98 atoms): 24 s on one shared H100.", "rev-vdW-DF2 force constants of an adsorbate by finite differences in our DFT code, 2 runs (98 atoms): 906 to 1,279 s each on 16 vCPUs (Intel Xeon)."]}